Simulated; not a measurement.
{"material": "amorphous Y₀.₆Er₀.₄O₁.₅ on SiGe", "family": "amorphous insulators on silicon, germanium and other cubic channels", "design": {"channel": "SiGe", "host": "Y", "guest": "Er", "share": 0.4, "nitrogen": 0}, "what": "one periodic stack of amorphous Y₀.₆Er₀.₄O₁.₅ and SiGe(001), with two interfaces", "formula": "Er18Y28Ge44O85Si44", "method": "A stack is periodic, with two abrupt interfaces on SiGe(001), and has no native oxide, interlayer, hydrogen or fixed charge. The insulator has just enough extra anions to take the electrons of the faces' cut bonds. The channel is an unstrained, ordered cell of eight atoms, and not a random alloy. The insulator was melted and quenched between the faces by the learned potential PET-MAD, with every mass set to 25 u, under restraints that keep the channel whole, its back bonds free of anions, the anions apart and the film unpolarised. Then r²SCAN relaxed it for up to about eight steps at one k-point, with the channel's inner planes held, and lined up the two sides by the potentials at their atoms. The insulator's edges are medians over 6 cells of the glass alone, which PET-MAD quenched and r²SCAN relaxed. They are from PBE0 with 1/ε∞ of exact exchange, in one snapshot of PET-MAD's zero-point and 300 K vibrations. The channel's edges are HSE06's at r²SCAN's lattice, with the valence edge raised as spin–orbit coupling raises r²SCAN's. The code is our DFT code, but for the channel's lattice and spin–orbit shift and the glass's ε∞, which are VASP's.", "check_against_measurements": {"summary": "This method failed its check, against internal photoemission from one group on 12 channels and photoemission from seven groups on silicon. Between channels, a change in the insulator's conduction edge over the channel's valence edge was 0.68 eV off (root mean square), where 0.5 was allowed and predicting no change gives 0.70. A change of insulator was 0.69 eV off for electrons, against 0.64, and 0.87 for holes, against 0.92. Without silica, both were about twice as far off as predicting no change. Against internal photoemission, the conduction edges of insulators other than silica lay 0.5 eV too low on silicon, on average, and 0.5 eV too high on germanium. Barriers for holes were 0.7 eV too high on average, and Al₂O₃'s and HfO₂'s on silicon 0.9 to 2.3 eV too high. Nine of the alloy channels weren't compared, SiGe among them. The channel's gap, which the barrier for electrons subtracts, is unchecked, as are the density, the permittivity and the bonds.", "properties": {}}, "known_limit": "Where our DFT code holds a lanthanide's 4f shell in the core, it uses pslibrary's PAW files with an added f projector. That projector was set by agreement with VASP, so a repeat in VASP isn't wholly independent.", "caveats": ["The potential feels no long-range field, and it sets where the ions near the interface end up, and so the interface's dipole. Melting eight pairs again in r²SCAN moved their mean barriers by up to 0.7 eV, and the standard errors leave that out.", "A stack has a gap if r²SCAN gives it over 0.3 eV at its one k-point. The others are averaged in, and the mean is unsound if they are the majority.", "The learned potential treated Er as Y. DFT has Er with its 4f shell in the core, so the edges leave out any 4f levels.", "By our own rule, a cell is partly crystallised if its cations' strongest Bragg peak is over half a perfect crystal's. Glassy ones have 0.15 to 0.4 of it, and some lie between.", "The hybrid's gaps of these glasses can miss those of real films by about 2 eV either way. Silica's is 9.9 eV against a measured 8.9 (Afanas'ev and Stesmans, 2000)."], "this_stack": {"electron_barrier_ev": 2.023, "hole_barrier_ev": 2.702, "r2scan_gap_at_one_k_point_ev": 0.812}, "mean_of_all_stacks": {"electron_barrier_ev": 1.859, "hole_barrier_ev": 2.867, "percent_with_a_gap": 100.0}, "partly_crystallised": false, "strongest_bragg_peak_of_the_cations": 0.413, "mean_atom_of_the_channel_faces": {"bonds_to_insulator_anions": 2.0, "bonds_to_insulator_cations": 0.0, "bonds_along_the_face": 0.0, "share_with_under_four_bonds": 0.062}, "largest_force_left_ev_angstrom": 0.538, "quench_ps": 13.8, "structure_from_learned_potential": {"lattice_angstrom": [[11.106, 0.0, 0.0], [0.0, 11.106, 0.0], [0.0, 0.0, 31.843]], "sites_fractional": [["Si", 0.9808, 0.9907, 0.4458], ["Ge", 0.2922, 0.2839, 0.4382], ["Si", 0.0087, 0.4891, 0.4459], ["Ge", 0.2878, 0.7685, 0.4345], ["Si", 0.4873, 0.9926, 0.4381], ["Ge", 0.6828, 0.2082, 0.429], ["Si", 0.4962, 0.4997, 0.4205], ["Ge", 0.6962, 0.7087, 0.4403], ["Si", 0.1235, 0.3753, 0.3967], ["Ge", 0.3882, 0.1313, 0.3923], ["Si", 0.1171, 0.8772, 0.3996], ["Ge", 0.3742, 0.6309, 0.3834], ["Si", 0.6247, 0.3729, 0.3846], ["Ge", 0.873, 0.1216, 0.3972], ["Si", 0.6174, 0.8729, 0.3948], ["Ge", 0.8758, 0.6128, 0.4004], ["Si", 0.0024, 0.247, 0.3521], ["Ge", 0.2441, 0.002, 0.3524], ["Si", 0.9996, 0.7478, 0.354], ["Ge", 0.2393, 0.497, 0.3481], ["Si", 0.5018, 0.2495, 0.3452], ["Ge", 0.7476, 0.9978, 0.3508], ["Si", 0.5071, 0.7553, 0.3464], ["Ge", 0.7542, 0.5056, 0.3483], ["Si", 0.1223, 0.125, 0.3052], ["Ge", 0.3778, 0.375, 0.3052], ["Si", 0.1223, 0.625, 0.3052], ["Ge", 0.3778, 0.875, 0.3052], ["Si", 0.6223, 0.125, 0.3052], ["Ge", 0.8778, 0.375, 0.3052], ["Si", 0.6223, 0.625, 0.3052], ["Ge", 0.8778, 0.875, 0.3052], ["Si", 0.0027, 0.0, 0.2616], ["Ge", 0.2472, 0.25, 0.2616], ["Si", 0.0027, 0.5, 0.2616], ["Ge", 0.2472, 0.75, 0.2616], ["Si", 0.5027, 0.0, 0.2616], ["Ge", 0.7472, 0.25, 0.2616], ["Si", 0.5027, 0.5, 0.2616], ["Ge", 0.7472, 0.75, 0.2616], ["Si", 0.1223, 0.375, 0.218], ["Ge", 0.3778, 0.125, 0.218], ["Si", 0.1223, 0.875, 0.218], ["Ge", 0.3778, 0.625, 0.218], ["Si", 0.6223, 0.375, 0.218], ["Ge", 0.8778, 0.125, 0.218], ["Si", 0.6223, 0.875, 0.218], ["Ge", 0.8778, 0.625, 0.218], ["Si", 0.0027, 0.25, 0.1744], ["Ge", 0.2472, 0.0, 0.1744], ["Si", 0.0027, 0.75, 0.1744], ["Ge", 0.2472, 0.5, 0.1744], ["Si", 0.5027, 0.25, 0.1744], ["Ge", 0.7472, 0.0, 0.1744], ["Si", 0.5027, 0.75, 0.1744], ["Ge", 0.7472, 0.5, 0.1744], ["Si", 0.1223, 0.125, 0.1308], ["Ge", 0.3778, 0.375, 0.1308], ["Si", 0.1223, 0.625, 0.1308], ["Ge", 0.3778, 0.875, 0.1308], ["Si", 0.6223, 0.125, 0.1308], ["Ge", 0.8778, 0.375, 0.1308], ["Si", 0.6223, 0.625, 0.1308], ["Ge", 0.8778, 0.875, 0.1308], ["Si", 0.0028, 0.0036, 0.0841], ["Ge", 0.2416, 0.2563, 0.0848], ["Si", 0.0097, 0.496, 0.0855], ["Ge", 0.2478, 0.7493, 0.0873], ["Si", 0.5009, 0.003, 0.0886], ["Ge", 0.7566, 0.2463, 0.086], ["Si", 0.5038, 0.5049, 0.0867], ["Ge", 0.7482, 0.7513, 0.0863], ["Si", 0.1163, 0.3705, 0.0352], ["Ge", 0.3845, 0.1349, 0.0451], ["Si", 0.1257, 0.8726, 0.0421], ["Ge", 0.3801, 0.6301, 0.0425], ["Si", 0.6378, 0.3872, 0.0462], ["Ge", 0.8991, 0.1433, 0.0357], ["Si", 0.6188, 0.8803, 0.0451], ["Ge", 0.8921, 0.6342, 0.0448], ["Si", 0.9764, 0.2856, 0.9708], ["Ge", 0.2751, 0.9853, 0.003], ["Si", 0.0282, 0.7308, 0.9971], ["Ge", 0.2424, 0.5245, 0.9943], ["Si", 0.5228, 0.2591, 0.006], ["Ge", 0.7246, 0.0343, 0.0046], ["Si", 0.4884, 0.7702, 0.9996], ["Ge", 0.7819, 0.4984, 0.9996], ["O", 0.6298, 0.1675, 0.9892], ["O", 0.3646, 0.0391, 0.561], ["O", 0.6151, 0.0385, 0.7958], ["O", 0.6771, 0.745, 0.4945], ["O", 0.6063, 0.0498, 0.6231], ["O", 0.7736, 0.0438, 0.538], ["Er", 0.3273, 0.8659, 0.5905], ["O", 0.587, 0.5228, 0.7251], ["O", 0.3649, 0.8926, 0.8777], ["O", 0.5422, 0.7266, 0.9551], ["Er", 0.1548, 0.0119, 0.7813], ["O", 0.1637, 0.8815, 0.5463], ["O", 0.302, 0.2389, 0.4912], ["O", 0.574, 0.5925, 0.45], ["O", 0.0801, 0.613, 0.8675], ["O", 0.9578, 0.777, 0.9557], ["O", 0.3224, 0.7026, 0.4839], ["Y", 0.5067, 0.9281, 0.9219], ["O", 0.3285, 0.3563, 0.8804], ["Er", 0.451, 0.9352, 0.8164], ["O", 0.4836, 0.5893, 0.8688], ["O", 0.7321, 0.5554, 0.9507], ["O", 0.0388, 0.0865, 0.4786], ["O", 0.886, 0.2687, 0.6894], ["Y", 0.9308, 0.5548, 0.9116], ["O", 0.5891, 0.3342, 0.7848], ["O", 0.4627, 0.3271, 0.9662], ["Er", 0.9913, 0.2233, 0.878], ["O", 0.9144, 0.4228, 0.9734], ["Y", 0.2733, 0.276, 0.8215], ["O", 0.6315, 0.6282, 0.622], ["Er", 0.3162, 0.9493, 0.6914], ["O", 0.8326, 0.5268, 0.6976], ["O", 0.8808, 0.2104, 0.9408], ["Y", 0.9635, 0.9489, 0.7091], ["Y", 0.8117, 0.846, 0.5284], ["O", 0.9541, 0.0446, 0.7772], ["O", 0.535, 0.8449, 0.5645], ["O", 0.6005, 0.1991, 0.7026], ["O", 0.2336, 0.0364, 0.9526], ["Y", 0.0175, 0.9268, 0.5961], ["O", 0.1461, 0.8715, 0.8275], ["Y", 0.8191, 0.8587, 0.9159], ["O", 0.1827, 0.1341, 0.8738], ["O", 0.5337, 0.2474, 0.5696], ["O", 0.0783, 0.1092, 0.5753], ["Y", 0.4914, 0.6766, 0.5252], ["O", 0.1698, 0.866, 0.7325], ["Er", 0.2439, 0.5115, 0.6091], ["Er", 0.5028, 0.3253, 0.5101], ["Er", 0.981, 0.4324, 0.6648], ["O", 0.1511, 0.3403, 0.6427], ["O", 0.9394, 0.9416, 0.8721], ["Er", 0.7679, 0.1305, 0.6582], ["O", 0.6494, 0.8896, 0.8734], ["O", 0.1249, 0.5126, 0.5567], ["Y", 0.4956, 0.2294, 0.6402], ["O", 0.1821, 0.931, 0.6354], ["Er", 0.6416, 0.7031, 0.8432], ["O", 0.3325, 0.0933, 0.7986], ["Y", 0.564, 0.0509, 0.5513], ["Y", 0.1797, 0.9494, 0.8897], ["Y", 0.7107, 0.3677, 0.7185], ["Er", 0.2659, 0.4005, 0.7033], ["Y", 0.6165, 0.8503, 0.6276], ["O", 0.682, 0.2633, 0.4823], ["O", 0.8507, 0.36, 0.7738], ["Er", 0.7346, 0.3723, 0.83], ["O", 0.0937, 0.2901, 0.9395], ["Y", 0.4644, 0.4997, 0.7769], ["O", 0.247, 0.4827, 0.813], ["Er", 0.8215, 0.6767, 0.6482], ["Y", 0.4947, 0.6153, 0.6763], ["Y", 0.7972, 0.0105, 0.8208], ["Y", 0.6786, 0.4439, 0.5926], ["Y", 0.2026, 0.0768, 0.5257], ["O", 0.5429, 0.4939, 0.5385], ["O", 0.3353, 0.5789, 0.7246], ["O", 0.5339, 0.0494, 0.4811], ["O", 0.9508, 0.7559, 0.6965], ["Y", 0.1243, 0.6732, 0.7213], ["O", 0.9432, 0.4016, 0.4794], ["O", 0.6753, 0.3268, 0.6439], ["O", 0.956, 0.7141, 0.5404], ["O", 0.9533, 0.0422, 0.648], ["Y", 0.6764, 0.1944, 0.9164], ["O", 0.8334, 0.6944, 0.8773], ["Er", 0.0456, 0.47, 0.807], ["O", 0.7081, 0.5595, 0.8049], ["O", 0.4866, 0.1189, 0.9116], ["Y", 0.1566, 0.6889, 0.5242], ["O", 0.6423, 0.3716, 0.8942], ["O", 0.4271, 0.8168, 0.6532], ["O", 0.1377, 0.5789, 0.661], ["O", 0.3209, 0.5266, 0.9456], ["O", 0.7958, 0.8188, 0.7906], ["O", 0.9272, 0.4117, 0.8647], ["O", 0.395, 0.8811, 0.9842], ["O", 0.8183, 0.3515, 0.5543], ["Y", 0.4965, 0.1715, 0.7578], ["O", 0.0854, 0.5941, 0.467], ["Er", 0.6359, 0.8922, 0.7419], ["O", 0.3725, 0.9038, 0.4461], ["Y", 0.7977, 0.6442, 0.7506], ["O", 0.3621, 0.3265, 0.7572], ["O", 0.6711, 0.752, 0.6945], ["O", 0.0833, 0.419, 0.7316], ["O", 0.7727, 0.9967, 0.7076], ["O", 0.4108, 0.407, 0.4487], ["Y", 0.1389, 0.1448, 0.6445], ["Er", 0.3128, 0.2207, 0.927], ["Er", 0.538, 0.5044, 0.9294], ["O", 0.4033, 0.4394, 0.6482], ["O", 0.0809, 0.2678, 0.8111], ["O", 0.9931, 0.6409, 0.7764], ["O", 0.5313, 0.7711, 0.7922], ["O", 0.8926, 0.8935, 0.4661], ["O", 0.8773, 0.5224, 0.6106], ["O", 0.7959, 0.1798, 0.8579], ["Er", 0.856, 0.2086, 0.5138], ["O", 0.7076, 0.9869, 0.9508], ["O", 0.1169, 0.106, 0.7159], ["Y", 0.9401, 0.5113, 0.5444], ["O", 0.8147, 0.8384, 0.6038], ["Y", 0.2836, 0.5507, 0.8757], ["O", 0.3223, 0.671, 0.5706], ["Y", 0.9857, 0.2382, 0.7485], ["Y", 0.9817, 0.7638, 0.8313], ["O", 0.1198, 0.6279, 0.9779], ["O", 0.3345, 0.1384, 0.6658], ["O", 0.4546, 0.9686, 0.7382]]}, "structure_after_r2scan": {"lattice_angstrom": [[11.106, 0.0, 0.0], [0.0, 11.106, 0.0], [0.0, 0.0, 31.843]], "sites_fractional": [["Si", 0.9797, 0.9783, 0.4477], ["Ge", 0.2871, 0.2773, 0.4398], ["Si", 0.9918, 0.4765, 0.4448], ["Ge", 0.2891, 0.769, 0.4378], ["Si", 0.4759, 0.9941, 0.4412], ["Ge", 0.7384, 0.26, 0.4283], ["Si", 0.4886, 0.4967, 0.4236], ["Ge", 0.6925, 0.7031, 0.4419], ["Si", 0.1228, 0.3743, 0.3981], ["Ge", 0.3825, 0.1289, 0.3929], ["Si", 0.1173, 0.8723, 0.4013], ["Ge", 0.3716, 0.632, 0.3856], ["Si", 0.6165, 0.3788, 0.3836], ["Ge", 0.8795, 0.1141, 0.3967], ["Si", 0.6089, 0.8693, 0.3989], ["Ge", 0.8702, 0.613, 0.4012], ["Si", 0.0039, 0.2474, 0.3517], ["Ge", 0.2425, 0.9978, 0.3523], ["Si", 0.9982, 0.7466, 0.3542], ["Ge", 0.2388, 0.4961, 0.3488], ["Si", 0.499, 0.2445, 0.3459], ["Ge", 0.7401, 0.9943, 0.3521], ["Si", 0.505, 0.7535, 0.3473], ["Ge", 0.7535, 0.5056, 0.3478], ["Si", 0.1223, 0.125, 0.3052], ["Ge", 0.3778, 0.375, 0.3052], ["Si", 0.1223, 0.625, 0.3052], ["Ge", 0.3778, 0.875, 0.3052], ["Si", 0.6223, 0.125, 0.3052], ["Ge", 0.8778, 0.375, 0.3052], ["Si", 0.6223, 0.625, 0.3052], ["Ge", 0.8778, 0.875, 0.3052], ["Si", 0.0027, 0.0, 0.2616], ["Ge", 0.2472, 0.25, 0.2616], ["Si", 0.0027, 0.5, 0.2616], ["Ge", 0.2472, 0.75, 0.2616], ["Si", 0.5027, 0.0, 0.2616], ["Ge", 0.7472, 0.25, 0.2616], ["Si", 0.5027, 0.5, 0.2616], ["Ge", 0.7472, 0.75, 0.2616], ["Si", 0.1223, 0.375, 0.218], ["Ge", 0.3778, 0.125, 0.218], ["Si", 0.1223, 0.875, 0.218], ["Ge", 0.3778, 0.625, 0.218], ["Si", 0.6223, 0.375, 0.218], ["Ge", 0.8778, 0.125, 0.218], ["Si", 0.6223, 0.875, 0.218], ["Ge", 0.8778, 0.625, 0.218], ["Si", 0.0027, 0.25, 0.1744], ["Ge", 0.2472, 0.0, 0.1744], ["Si", 0.0027, 0.75, 0.1744], ["Ge", 0.2472, 0.5, 0.1744], ["Si", 0.5027, 0.25, 0.1744], ["Ge", 0.7472, 0.0, 0.1744], ["Si", 0.5027, 0.75, 0.1744], ["Ge", 0.7472, 0.5, 0.1744], ["Si", 0.1223, 0.125, 0.1308], ["Ge", 0.3778, 0.375, 0.1308], ["Si", 0.1223, 0.625, 0.1308], ["Ge", 0.3778, 0.875, 0.1308], ["Si", 0.6223, 0.125, 0.1308], ["Ge", 0.8778, 0.375, 0.1308], ["Si", 0.6223, 0.625, 0.1308], ["Ge", 0.8778, 0.875, 0.1308], ["Si", 0.002, 0.0032, 0.0834], ["Ge", 0.2407, 0.2558, 0.0849], ["Si", 0.0082, 0.4942, 0.0852], ["Ge", 0.2485, 0.7469, 0.086], ["Si", 0.4994, 0.0029, 0.089], ["Ge", 0.7559, 0.2439, 0.0857], ["Si", 0.5028, 0.5036, 0.0871], ["Ge", 0.7489, 0.7499, 0.0868], ["Si", 0.1142, 0.3666, 0.0346], ["Ge", 0.3765, 0.1262, 0.0445], ["Si", 0.1164, 0.8648, 0.0408], ["Ge", 0.3833, 0.6256, 0.0408], ["Si", 0.6262, 0.3758, 0.0466], ["Ge", 0.8931, 0.1376, 0.0333], ["Si", 0.6182, 0.879, 0.0466], ["Ge", 0.8797, 0.6222, 0.0437], ["Si", 0.9613, 0.2728, 0.9703], ["Ge", 0.2687, 0.9735, 0.0026], ["Si", 0.0159, 0.7171, 0.9965], ["Ge", 0.2403, 0.5179, 0.9948], ["Si", 0.5149, 0.2454, 0.0051], ["Ge", 0.7195, 0.0262, 0.0028], ["Si", 0.4944, 0.7714, 0.0011], ["Ge", 0.7632, 0.4832, 0.9991], ["O", 0.6256, 0.1594, 0.9879], ["O", 0.3648, 0.0167, 0.5656], ["O", 0.6064, 0.0106, 0.7934], ["O", 0.6818, 0.7275, 0.4975], ["O", 0.6053, 0.0249, 0.6215], ["O", 0.7689, 0.0211, 0.5385], ["Er", 0.3332, 0.8365, 0.5913], ["O", 0.5976, 0.4938, 0.7228], ["O", 0.3519, 0.8758, 0.8743], ["O", 0.5617, 0.7436, 0.9571], ["Er", 0.1445, 0.9789, 0.7778], ["O", 0.1765, 0.8534, 0.5474], ["O", 0.3, 0.2225, 0.492], ["O", 0.5711, 0.5857, 0.4529], ["O", 0.0609, 0.591, 0.8681], ["O", 0.9379, 0.7482, 0.9548], ["O", 0.3235, 0.6886, 0.485], ["Y", 0.4898, 0.9121, 0.9198], ["O", 0.3257, 0.3356, 0.8795], ["Er", 0.4454, 0.9104, 0.8133], ["O", 0.4655, 0.571, 0.8694], ["O", 0.7008, 0.5224, 0.9501], ["O", 0.0301, 0.0715, 0.4833], ["O", 0.8814, 0.2392, 0.6881], ["Y", 0.9108, 0.5282, 0.9088], ["O", 0.593, 0.296, 0.7788], ["O", 0.4507, 0.3079, 0.9649], ["Er", 0.9797, 0.2086, 0.8776], ["O", 0.8993, 0.4111, 0.9737], ["Y", 0.2604, 0.2508, 0.8209], ["O", 0.6322, 0.5919, 0.62], ["Er", 0.3144, 0.9121, 0.6914], ["O", 0.8406, 0.5032, 0.6957], ["O", 0.8656, 0.2023, 0.9382], ["Y", 0.95, 0.9223, 0.7064], ["Y", 0.8169, 0.8262, 0.5309], ["O", 0.942, 0.0151, 0.775], ["O", 0.5303, 0.8191, 0.5663], ["O", 0.5959, 0.1674, 0.6994], ["O", 0.2306, 0.0186, 0.9509], ["Y", 0.0247, 0.8848, 0.5975], ["O", 0.1204, 0.8541, 0.8278], ["Y", 0.7878, 0.823, 0.9168], ["O", 0.1723, 0.1212, 0.8751], ["O", 0.5384, 0.2228, 0.5675], ["O", 0.0834, 0.0717, 0.5765], ["Y", 0.4951, 0.6453, 0.5273], ["O", 0.1662, 0.8343, 0.7324], ["Er", 0.2436, 0.4747, 0.6099], ["Er", 0.5026, 0.289, 0.5071], ["Er", 0.9809, 0.4009, 0.6634], ["O", 0.1525, 0.308, 0.6431], ["O", 0.9055, 0.9036, 0.8714], ["Er", 0.7658, 0.1018, 0.6546], ["O", 0.6268, 0.8638, 0.8711], ["O", 0.1248, 0.4816, 0.5582], ["Y", 0.4906, 0.1979, 0.6389], ["O", 0.1878, 0.8967, 0.6362], ["Er", 0.6189, 0.6751, 0.8428], ["O", 0.317, 0.0621, 0.7969], ["Y", 0.5623, 0.0237, 0.552], ["Y", 0.1721, 0.933, 0.8874], ["Y", 0.7089, 0.3322, 0.7146], ["Er", 0.2625, 0.3786, 0.7039], ["Y", 0.6189, 0.828, 0.6297], ["O", 0.6904, 0.2434, 0.4805], ["O", 0.8486, 0.3489, 0.7718], ["Er", 0.7267, 0.3414, 0.8263], ["O", 0.078, 0.2777, 0.9385], ["Y", 0.4736, 0.4673, 0.7743], ["O", 0.2213, 0.452, 0.8137], ["Er", 0.8173, 0.6424, 0.6457], ["Y", 0.4956, 0.5847, 0.6742], ["Y", 0.787, 0.9821, 0.8203], ["Y", 0.6782, 0.4067, 0.5891], ["Y", 0.2077, 0.0466, 0.527], ["O", 0.5463, 0.4598, 0.5354], ["O", 0.3489, 0.5436, 0.7239], ["O", 0.5236, 0.0645, 0.4821], ["O", 0.9591, 0.7368, 0.6848], ["Y", 0.1039, 0.6478, 0.7185], ["O", 0.9144, 0.3788, 0.4717], ["O", 0.6758, 0.2924, 0.6414], ["O", 0.9693, 0.7051, 0.549], ["O", 0.9498, 0.0133, 0.646], ["Y", 0.6703, 0.1707, 0.9137], ["O", 0.8072, 0.6616, 0.8752], ["Er", 0.0279, 0.442, 0.8031], ["O", 0.6716, 0.525, 0.8049], ["O", 0.4747, 0.1033, 0.9113], ["Y", 0.1625, 0.662, 0.5269], ["O", 0.6281, 0.344, 0.8881], ["O", 0.4277, 0.7872, 0.654], ["O", 0.1443, 0.5395, 0.6625], ["O", 0.3112, 0.5105, 0.9446], ["O", 0.7796, 0.788, 0.7871], ["O", 0.9121, 0.3878, 0.8612], ["O", 0.3898, 0.8705, 0.9849], ["O", 0.8304, 0.3212, 0.5539], ["Y", 0.4844, 0.1401, 0.7531], ["O", 0.0563, 0.5667, 0.4772], ["Er", 0.6307, 0.8609, 0.7415], ["O", 0.3606, 0.9096, 0.4549], ["Y", 0.7732, 0.6029, 0.7502], ["O", 0.3564, 0.2995, 0.7576], ["O", 0.6684, 0.718, 0.6945], ["O", 0.0793, 0.3881, 0.7308], ["O", 0.7576, 0.9617, 0.7011], ["O", 0.4094, 0.398, 0.4514], ["Y", 0.1404, 0.1115, 0.6447], ["Er", 0.3044, 0.2002, 0.9257], ["Er", 0.5197, 0.4642, 0.9238], ["O", 0.4003, 0.4041, 0.648], ["O", 0.0659, 0.2415, 0.8108], ["O", 0.9759, 0.6152, 0.7742], ["O", 0.5225, 0.7456, 0.7906], ["O", 0.8916, 0.8789, 0.4671], ["O", 0.882, 0.4927, 0.6095], ["O", 0.7908, 0.1565, 0.855], ["Er", 0.8585, 0.1759, 0.5148], ["O", 0.7042, 0.9782, 0.9487], ["O", 0.1055, 0.0759, 0.7152], ["Y", 0.9432, 0.488, 0.5428], ["O", 0.8047, 0.8105, 0.604], ["Y", 0.2656, 0.5264, 0.8743], ["O", 0.3247, 0.6388, 0.573], ["Y", 0.9799, 0.2098, 0.7477], ["Y", 0.9621, 0.737, 0.831], ["O", 0.121, 0.6253, 0.9804], ["O", 0.336, 0.1007, 0.6691], ["O", 0.4494, 0.9356, 0.7383]]}, "definitions": "The barrier for holes is the channel's valence edge less the insulator's, and that for electrons is the insulator's conduction edge less the channel's. By our own rule, the glass's valence edge passes over one filled level for every 20 anions, which in oxides usually puts it 0.2 to 0.7 eV under the highest, and with nitrogen can put it further. Its conduction edge passes over up to as many empty levels that are spread over fewer than ten atoms.", "run_times": ["r²SCAN and HSE06 on the channel's crystal in our DFT code (8 atoms): 40 s on 16 vCPUs (AMD EPYC).", "melt, quench and vibrations of the glass with PET-MAD, 6 runs (100 atoms): 2,174 to 2,250 s each on 4 vCPUs (AMD EPYC).", "r²SCAN relaxation of the glass in our DFT code, 6 runs (100 atoms): 109 to 441 s each on 16 vCPUs (AMD EPYC, Intel Xeon).", "levels of the glass in our DFT code, once with HSE06 and twice with dielectric-dependent PBE0, 6 runs (100 atoms): 219 to 550 s each on 16 vCPUs (AMD EPYC, Intel Xeon).", "melt and quench of the insulator on the channel with PET-MAD, 10 runs (219 atoms): 588 to 1,283 s each on 16 vCPUs (AMD EPYC, Intel Xeon).", "r²SCAN relaxation of the stack in our DFT code, 10 runs (219 atoms): 233 to 487 s each on 16 vCPUs (AMD EPYC, Intel Xeon)."]}